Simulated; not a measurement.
{"formula": "Sc2PdCuAl4", "space_group": "Amm2", "property": "electric field gradients and quadrupole couplings", "method": {"name": "r²SCAN", "program": "our DFT code", "known_error": "In our tests on 74 crystals, 83 quadrupole couplings of various elements lay typically 10% from the measured ones, and within 25% four times in five, though small ones can be far off."}, "notes": ["The gradients are for atoms at rest. Vzz is the tensor's principal value of largest size. A coupling is the size of eQVzz/h, for the isotope's tabulated quadrupole moment Q (Stone, IAEA, INDC(NDS)-0833, 2021). A site's number counts its element's sites in the structure's order.", "The gradient at Pd is what is left of large parts that cancel. In our repeats of gradients over 0.3 × 10²¹ V/m² that passed our other checks, our DFT code's and VASP's sizes differed by over a quarter at 3 of 36 sites of Pd and 12 of 55 of Pt."], "caution": "Some of these results are doubtful; see the notes after them.", "structure": {"cell": {"a": 6.65, "b": 4.149, "c": 9.713}, "sites": [["Sc", "2a", 0, 0, 0], ["Sc", "2b", 0.5, 0, 0.1454], ["Pd", "2a", 0, 0, 0.2805], ["Cu", "2b", 0.5, 0, 0.8655], ["Al", "4c", 0.2034, 0, 0.7114], ["Al", "4c", 0.3035, 0, 0.4349]], "relaxed_in": "r²SCAN", "starting_structure": "a calculated one from the Open Quantum Materials Database"}, "values": {"sites": {"Sc1": {"Vzz_1e21_V_per_m2": 2.74, "asymmetry": 0.97, "isotope": "45Sc", "quadrupole_coupling_size_MHz": 14.6, "highest_NQR_line_MHz": 2.8}, "Sc2": {"Vzz_1e21_V_per_m2": -1.67, "asymmetry": 0.84, "isotope": "45Sc", "quadrupole_coupling_size_MHz": 8.86, "highest_NQR_line_MHz": 1.76}, "Pd": {"Vzz_1e21_V_per_m2": 5.27, "asymmetry": 0.12, "isotope": "105Pd", "quadrupole_coupling_size_MHz": 84.1, "highest_NQR_line_MHz": 25.1}, "Cu": {"Vzz_1e21_V_per_m2": 2.79, "asymmetry": 0.31, "Vzz_axis": "along a", "isotope": "63Cu", "quadrupole_coupling_size_MHz": 14.9, "highest_NQR_line_MHz": 7.55}, "Al1": {"Vzz_1e21_V_per_m2": 1.63, "asymmetry": 0.27, "isotope": "27Al", "quadrupole_coupling_size_MHz": 5.78, "highest_NQR_line_MHz": 1.71}, "Al2": {"Vzz_1e21_V_per_m2": 1.01, "asymmetry": 0.87, "isotope": "27Al", "quadrupole_coupling_size_MHz": 3.57, "highest_NQR_line_MHz": 0.964}}}, "ground_state": {"method": "r²SCAN", "program": "our DFT code", "energy_above_hull_meV_per_atom": 0, "magnetic_order": "none"}, "notes_on_the_results": {"notes": ["By Löwdin's projections, Cu's d orbitals hold 9.67 electrons, and dxy + dx²−y² − (dxz + dyz)/2 − dz² is 0.00, with z along the axis of Vzz. These counts move charge from anions to cations, so they compare only between sites with like neighbours, and to about 0.03 electron. A positive imbalance makes Vzz more positive, but uneven p orbitals, which aren't counted, often outweigh it.", "At Sc1, Sc2, Pd, Al1 and Al2, a coarser mesh of k-points may change the gradient by up to a quarter, or by 0.04 × 10²¹ V/m² where it is small.", "Where the asymmetry is near 1, Vzz's sign and axis say little."]}, "run_times": {"this_property": ["Our DFT code, r²SCAN single point with electric field gradients, 2 runs (8 atoms): 18 s (1,350 k-points) and 35 s (3,240 k-points) on 16 vCPUs (AMD EPYC).", "Our DFT code, r²SCAN single point (8 atoms, 750 k-points): 52 s on 4 vCPUs (AMD EPYC).", "Together these used 18 vCPU-minutes."]}}